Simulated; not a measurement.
{"formula": "Ba8Ru3N8", "space_group": "C2/m", "property": "orbital make-up of the electronic states", "method": {"name": "r²SCAN, with Löwdin's projections of the states", "program": "our DFT code", "known_error": "In our tests on 61 crystals, our DFT code and VASP agreed within 0.05 eV on a centre and 1 point on a share nine times in ten, but another choice of orbitals often changes a share by 10 to 60% of itself, and typically moves a centre by 0.1 eV, or by 0.3 for an early metal's d and 0.7 for a metal's p."}, "notes": ["Our DFT code projects the states on free atoms' orbitals, made orthogonal by Löwdin's method, and our own script averages over energy, so counts and shares are approximate.", "A shell's centre is the mean energy of the middle 80% of its filled states, over all its element's atoms, and its marks are the means around their 10% and 90% points. Its count includes its share of the bonds, so a formally empty shell has one too.", "What a shell has below the lowest energy that is counted, as in the 2s bands of N, O and F, is left out, so its count can be short.", "Energies are from the Fermi level, and states are counted down to −12 eV, or −17 for Ba 5p. A shell may have gaps between its marks, so its centre is a mean and needn't be a level. Weight in a distant band can pull a mark far out, and the centre too.", "Densities of states are of both spins, and are converged to about 5%, except beside narrow peaks and in dips. Those at the Fermi level are averaged over about 0.1 eV, so beside a steep edge they take in its tail.", "The rest of the states lies in shells that aren't named, such as most elements' outer s, or in no orbital, as between the atoms. Most metals' empty p shells aren't projected on, so their neighbours' counts and shares take in part of that weight.", "The empty d shell of Ba is projected on for the shares, and not for the counts.", "The d shell of Ba is wide enough to take in part of the neighbours' states, so its weight at the Fermi level can be too high.", "These states are calculated without spin–orbit coupling, which would split Ba 5p.", "The remaining notes are on the crystal's structure and ground state.", "r²SCAN can give a metal moments that are too large, or that the real one lacks, and can choose the wrong order."], "caution": "The crystal's structure or ground state is in some doubt; see the notes after the results.", "structure": {"cell": {"a": 20, "b": 5.669, "c": 7.953, "beta": 106.33}, "sites": [["Ba", "4i", 0.1026, 0, 0.4521], ["Ba", "4i", 0.1672, 0, 0.9644], ["Ba", "4i", 0.299, 0, 0.7021], ["Ba", "4i", 0.4746, 0, 0.2356], ["Ru", "2a", 0, 0, 0], ["Ru", "4i", 0.3147, 0, 0.2978], ["N", "4i", 0.0227, 0, 0.7953], ["N", "4i", 0.2273, 0, 0.3338], ["N", "4i", 0.3233, 0, 0.0744], ["N", "4i", 0.3961, 0, 0.4861]], "relaxed_in": "r²SCAN", "starting_structure": "a calculated one from the Alexandria database"}, "values": {"filled_shells": {"Ba 5p": {"electrons_per_atom": 6.0, "centre_eV": -13.9, "lower_mark_eV": -15.1, "upper_mark_eV": -13.2}, "Ru 4d": {"electrons_per_atom": 6.5, "centre_eV": -3.81, "lower_mark_eV": -5.7, "upper_mark_eV": -1.4}, "N 2p": {"electrons_per_atom": 4.3, "centre_eV": -3.71, "lower_mark_eV": -5.5, "upper_mark_eV": -2.1}}, "states_at_the_fermi_level_per_eV_per_atom": 0.44, "mean_states_per_eV_per_atom_in_ranges_from_the_fermi_level": {"−1.5 to 0 eV": 0.21, "−0.3 to 0 eV": 0.33, "0 to 0.3 eV": 0.68, "0 to 1.5 eV": 0.64}, "shares_at_the_fermi_level_percent": {"Ba 5d": 51, "Ru 4d": 22, "N 2p": 18, "the rest": 9}, "states_at_the_fermi_level_per_eV_per_atom_of_its_element": {"Ba 5d": 0.53, "Ru 4d": 0.6, "N 2p": 0.18}}, "ground_state": {"method": "r²SCAN", "program": "our DFT code", "energy_above_hull_meV_per_atom": 30, "magnetic_order": "antiferromagnetic"}, "notes_on_the_results": {"notes": ["Within 1.5 eV of the Fermi level the density of states, per eV and atom and averaged over about 0.1 eV, is highest (0.89) at +0.45 eV. Unaveraged, it is under 0.002, as in a gap or a very light band, from about −1.98 to −1.03 eV.", "The remaining notes are on the crystal's structure and ground state.", "The ground state leaves out spin–orbit coupling, which is strong on Ru, and can change or remove the moments, and with them the order and any gap."]}, "run_times": {"this_property": ["Our DFT code, r²SCAN single point with density of states, 2 runs (38 atoms, 80 k-points, 378-point k-mesh for the density of states, spin-polarised): 16 to 17 min each on 16 vCPUs (AMD EPYC).", "Of these, the runs added for the analysis of the shells (methods run: r²SCAN) used 4.4 vCPU-hours.", "Of these, the runs added for the analysis of the Fermi level (methods run: r²SCAN) used 4.5 vCPU-hours.", "A calculation may also rest on runs that weren't added for it."]}}